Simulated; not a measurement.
{"formula": "GdCu2InO4", "space_group": "P-3m1", "property": "orbital make-up of the electronic states", "method": {"name": "r²SCAN, with Löwdin's projections of the states", "program": "our DFT code", "known_error": "In our tests on 61 crystals, our DFT code and VASP agreed within 0.05 eV on a centre and 1 point on a share nine times in ten, but another choice of orbitals often changes a share by 10 to 60% of itself, and typically moves a centre by 0.1 eV, or by 0.3 for an early metal's d and 0.7 for a metal's p."}, "notes": ["Our DFT code projects the states on free atoms' orbitals, made orthogonal by Löwdin's method, and our own script averages over energy, so counts and shares are approximate.", "A shell's centre is the mean energy of the middle 80% of its filled states, over all its element's atoms, and its marks are the means around their 10% and 90% points. Its count includes its share of the bonds, so a formally empty shell has one too.", "What a shell has below the lowest energy that is counted, as in the 2s bands of N, O and F, is left out, so its count can be short.", "r²SCAN puts Gd's filled 4f states about 3 eV too high, and its empty ones too low.", "Energies are from the valence-band top, and states are counted down to −12 eV, or −17 for In 5s. A shell may have gaps between its marks, so its centre is a mean and needn't be a level. Weight in a distant band can pull a mark far out, and the centre too.", "The shares of the highest filled and the lowest empty state are means over any states that are degenerate with them. Those within 0.3 eV can differ, since a flatter band nearby can outweigh that state.", "The rest of the states lies in shells that aren't named, such as most elements' outer s, or in no orbital, as between the atoms. Most metals' empty p shells aren't projected on, so their neighbours' counts and shares take in part of that weight.", "The d shell of Gd is wide enough to take in part of the neighbours' states, so its weight in the filled states can be too high.", "These states are calculated without spin–orbit coupling, which would split Gd 4f and In 5p.", "The remaining notes are on the crystal's structure and ground state.", "r²SCAN binds monovalent Cu in oxides too weakly against divalent Cu and the metal, by about 0.1 eV for each Cu atom in our test against measurement. So it makes Cu₂O unstable against CuO and Cu, though the real one is stable.", "The gap of an oxide of Zn, Cd, In or tetravalent Sn in r²SCAN is often half the real one.", "r²SCAN can choose the wrong magnetic order, or give one to a crystal that really has none."], "structure": {"cell": {"a": 3.47, "c": 11.423}, "sites": [["Gd", "1a", 0, 0, 0], ["Cu", "2d", "1/3", "2/3", 0.2548], ["In", "1b", 0, 0, 0.5], ["O", "2d", "1/3", "2/3", 0.0966], ["O", "2d", "1/3", "2/3", 0.4142]], "relaxed_in": "r²SCAN", "starting_structure": "a calculated one from the Open Quantum Materials Database"}, "values": {"filled_shells": {"Gd 5d": {"electrons_per_atom": 1.3, "centre_eV": -3.97, "lower_mark_eV": -5.4, "upper_mark_eV": -1.0}, "Gd 4f": {"electrons_per_atom": 7.1, "centre_eV": -3.24, "lower_mark_eV": -3.9, "upper_mark_eV": -2.6}, "Cu 3d": {"electrons_per_atom": 9.6, "centre_eV": -1.06, "lower_mark_eV": -3.2, "upper_mark_eV": -0.4}, "In 5s": {"electrons_per_atom": 0.6, "centre_eV": -6.23, "lower_mark_eV": -6.7, "upper_mark_eV": -2.8}, "In 5p": {"electrons_per_atom": 0.8, "centre_eV": -4.35, "lower_mark_eV": -5.9, "upper_mark_eV": -1.6}, "O 2p": {"electrons_per_atom": 5.0, "centre_eV": -3.93, "lower_mark_eV": -5.8, "upper_mark_eV": -1.6}}, "shares_within_0.3_eV_of_the_valence_band_top_percent": {"Cu 3d": 69, "O 2p": 15, "Gd 5d": 1, "Gd 4f": 1, "the rest": 14}, "shares_within_0.3_eV_of_the_conduction_band_bottom_percent": {"In 5s": 41, "Cu 3d": 19, "O 2p": 9, "In 5p": 2, "Gd 5d": 1, "the rest": 28}, "shares_of_the_highest_filled_state_percent": {"Cu 3d": 69, "O 2p": 14, "the rest": 16}, "shares_of_the_lowest_empty_state_percent": {"In 5s": 43, "Cu 3d": 21, "O 2p": 5, "Gd 5d": 1, "the rest": 30}}, "ground_state": {"method": "r²SCAN", "program": "our DFT code", "energy_above_hull_meV_per_atom": 58, "magnetic_order": "antiferromagnetic"}, "run_times": {"this_property": ["Our DFT code, r²SCAN single point with density of states (16 atoms, 405 k-points, 2,560-point k-mesh for the density of states, spin-polarised): 14 min on 16 vCPUs (Intel Xeon)."]}}